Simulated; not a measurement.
{"series": "Ag in the voids of amorphous alloys that are about half Co", "what_changes": "the other metal", "about": "These values are gathered from the members' own records, and the series may have further members that aren't given here. A pair of members is compared in the methods that have both. The methods disagree on it if two put it in opposite orders, each by more than any stated margin, and it's otherwise too close to tell if one is within that margin. Signs are counted likewise. A percentage is null where the mean size is within the margin. Agreement between methods doesn't show that they're right.", "quantities": [{"quantity": "the mean solution energy of an extra atom that was put into a void, against its element, in eV", "methods_and_checks": ["Plane-wave PAW DFT, on paths that a learned potential proposed, in cells of 100 to 120 atoms that learned potentials quenched. The other methods are single points on them, and PBEsol's and RPBE's are scaled to their own volumes. This missed its check. In 16 scored cases in glasses of metals alone, the main method's mean barrier was on average 48% from the measured activation energy of diffusion (Hahn et al., 1987; Dörner and Mehrer, 1991; Sharma et al., 1994; Faupel et al., 2003; Rigoni et al., 2024), and too low in all, where our mark was 20%. So these single hops' barriers and rates shouldn't be taken for those of long-range diffusion. Changes between guests in one glass were off by a mean of 0.18 eV, or 65% of their measured size, and 8 of the 8 over 0.3 eV had the right sign. Ag's mean barrier in CuZr was 32% over a doubtful measurement that we had set aside beforehand. No solution energy was checked. Sites differ, so in nitrides and carbides a case's mean solution energy has a standard error of about 0.24 eV (34% of its typical size), and its mean barrier one of 0.23 eV (18%). In other hosts those are 0.16 eV (26%) and 0.18 eV (16%)."]}, {"quantity": "the mean barrier of the lowest single hop that was found from where it came to rest, in eV", "methods_and_checks": ["Plane-wave PAW DFT, on paths that a learned potential proposed, in cells of 100 to 120 atoms that learned potentials quenched. The other methods are single points on them, and PBEsol's and RPBE's are scaled to their own volumes. This missed its check. In 16 scored cases in glasses of metals alone, the main method's mean barrier was on average 48% from the measured activation energy of diffusion (Hahn et al., 1987; Dörner and Mehrer, 1991; Sharma et al., 1994; Faupel et al., 2003; Rigoni et al., 2024), and too low in all, where our mark was 20%. So these single hops' barriers and rates shouldn't be taken for those of long-range diffusion. Changes between guests in one glass were off by a mean of 0.18 eV, or 65% of their measured size, and 8 of the 8 over 0.3 eV had the right sign. Ag's mean barrier in CuZr was 32% over a doubtful measurement that we had set aside beforehand. No solution energy was checked. Sites differ, so in nitrides and carbides a case's mean solution energy has a standard error of about 0.24 eV (34% of its typical size), and its mean barrier one of 0.23 eV (18%). In other hosts those are 0.16 eV (26%) and 0.18 eV (16%)."], "members": [{"member": "amorphous Co₅₀Ti₅₀"}, {"member": "amorphous Co₅₀Zr₅₀"}, {"member": "amorphous Co₅₀Ta₅₀"}, {"member": "amorphous Co₅₅W₄₅"}]}, {"quantity": "the mean energy at that hop's top, against the guest's element, in eV", "methods_and_checks": ["Plane-wave PAW DFT, on paths that a learned potential proposed, in cells of 100 to 120 atoms that learned potentials quenched. The other methods are single points on them, and PBEsol's and RPBE's are scaled to their own volumes. This missed its check. In 16 scored cases in glasses of metals alone, the main method's mean barrier was on average 48% from the measured activation energy of diffusion (Hahn et al., 1987; Dörner and Mehrer, 1991; Sharma et al., 1994; Faupel et al., 2003; Rigoni et al., 2024), and too low in all, where our mark was 20%. So these single hops' barriers and rates shouldn't be taken for those of long-range diffusion. Changes between guests in one glass were off by a mean of 0.18 eV, or 65% of their measured size, and 8 of the 8 over 0.3 eV had the right sign. Ag's mean barrier in CuZr was 32% over a doubtful measurement that we had set aside beforehand. No solution energy was checked. Sites differ, so in nitrides and carbides a case's mean solution energy has a standard error of about 0.24 eV (34% of its typical size), and its mean barrier one of 0.23 eV (18%). In other hosts those are 0.16 eV (26%) and 0.18 eV (16%)."], "members": [{"member": "amorphous Co₅₀Ti₅₀"}, {"member": "amorphous Co₅₀Zr₅₀"}, {"member": "amorphous Co₅₀Ta₅₀"}, {"member": "amorphous Co₅₅W₄₅"}]}]}